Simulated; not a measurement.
{"formula": "BaAl2GeO6", "space_group": "C2/c", "property": "phonon spectrum", "method": {"name": "harmonic phonons by finite displacements in r²SCAN", "program": "Our DFT code for the forces and phonopy 4.13 for the interpolation, with our own scripts for the force constants and sums", "known_error": "In our tests of r²SCAN, 11 of 136 crystals with a measured structure had an imaginary mode, and in 7 crystals whose lowest mode was at 20i to 73i cm⁻¹, VASP's lay within 9 cm⁻¹ of it."}, "notes": ["The force constants are from frozen waves at 6 distinct wavevectors, on a superlattice that is at least 11 Å across.", "The LO–TO splitting is from Born charges and ε∞ found by perturbation theory in our DFT code with r²SCAN.", "The optical frequencies at Γ are without the shift of the longitudinal modes.", "The zone's boundary is listed only where a wave doubles the cell.", "The dispersion's lines are in the reciprocal axes of the conventional cell, and run from Γ up to the wave that doubles the primitive cell. A point with * is interpolated, which is least sure for the lowest branches, and can make a real mode imaginary. At ζ = 0 the longitudinal modes have their shift for that direction.", "A negative frequency is an imaginary one.", "Wavevectors q are in the reciprocal axes of the conventional cell. After ≡ comes the shortest equivalent one.", "The remaining notes are on the crystal's structure and ground state.", "The gap in r²SCAN is typically 20 to 30% too narrow, by our tests."], "caution": "Some of these results are doubtful; see the notes after them.", "structure": {"cell": {"a": 8.97, "b": 11.464, "c": 5.766, "beta": 108.39}, "sites": [["Ba", "4e", 0, 0.1568, 0.25], ["Al", "8f", 0.2409, 0.4242, 0.1517], ["Ge", "4e", 0, 0.7031, 0.25], ["O", "8f", 0.0478, 0.3709, 0.026], ["O", "8f", 0.1532, 0.2056, 0.7321], ["O", "8f", 0.2019, 0.0135, 0.0861]], "relaxed_in": "r²SCAN", "starting_structure": "a calculated one from the Alexandria database"}, "values": {"has_imaginary_modes": true, "most_imaginary_frequency_cm-1": -45, "most_imaginary_at": "q = (1, 0, 0) ≡ (0, 1, 0)", "highest_frequency_cm-1": 944, "optical_frequencies_at_gamma_cm-1": [31, 64, 81, 81, 96, 116, 121, 135, 141, 150, 152, 175, 176, 212, 216, 220, 241, 242, 244, 285, 286, 293, 303, 309, 329, 329, 330, 350, 355, 361, 384, 391, 396, 460, 469, 482, 506, 512, 526, 589, 597, 601, 645, 651, 659, 794, 794, 823, 826, 837, 838, 838, 866, 888, 894, 911, 921], "highest_longitudinal_frequency_at_gamma_cm-1": 944, "frequencies_at_zone_boundary_cm-1": {"q = (1, 0, 0) ≡ (0, 1, 0)": [-45, 63, 72, 86, 91, 91, 102, 108, 116, 135, 144, 147, 149, 160, 177, 194, 205, 209, 224, 240, 244, 247, 254, 261, 296, 305, 307, 313, 342, 350, 361, 363, 381, 388, 393, 405, 444, 461, 479, 515, 525, 547, 591, 600, 613, 631, 653, 668, 795, 799, 819, 827, 849, 850, 873, 880, 882, 889, 927, 941], "q = (1/2, 1/2, 1/2)": [27, 62, 69, 73, 79, 97, 98, 110, 128, 132, 168, 172, 175, 178, 198, 206, 210, 221, 230, 247, 255, 270, 278, 282, 283, 284, 300, 306, 324, 339, 349, 371, 385, 385, 397, 415, 440, 444, 460, 472, 542, 545, 554, 567, 628, 631, 673, 681, 793, 801, 826, 827, 841, 842, 885, 885, 899, 899, 912, 934], "q = (1/2, 1/2, 0)": [39, 51, 55, 61, 85, 86, 90, 94, 117, 120, 130, 143, 162, 164, 184, 186, 187, 210, 222, 227, 252, 266, 271, 276, 295, 302, 322, 324, 327, 330, 350, 368, 374, 385, 395, 404, 464, 470, 488, 489, 525, 534, 593, 597, 608, 641, 652, 676, 803, 806, 817, 832, 835, 836, 880, 881, 888, 895, 924, 927], "q = (0, 0, 1/2)": [50, 50, 69, 69, 90, 90, 106, 106, 130, 130, 160, 160, 184, 184, 202, 202, 228, 228, 237, 237, 265, 265, 279, 279, 291, 291, 301, 301, 310, 310, 350, 350, 390, 390, 411, 411, 443, 443, 466, 466, 532, 532, 589, 589, 619, 619, 674, 674, 800, 800, 812, 812, 851, 851, 886, 886, 912, 912, 915, 915], "q = (1, 0, 1/2)": [55, 55, 81, 81, 88, 88, 105, 105, 138, 138, 148, 148, 173, 173, 188, 188, 223, 223, 232, 232, 277, 277, 281, 281, 292, 292, 299, 299, 330, 330, 376, 376, 383, 383, 399, 399, 445, 445, 475, 475, 535, 535, 560, 560, 612, 612, 694, 694, 810, 810, 824, 824, 840, 840, 873, 873, 897, 897, 929, 929]}, "dispersion_cm-1": {"(ζ, 0, 0)": {"ζ = 0": [0, 0, 0, 57, 64, 81, 81, 96, 116, 121, 135, 141, 150, 155, 175, 176, 212, 216, 220, 242, 244, 244, 285, 293, 303, 303, 329, 329, 330, 337, 350, 361, 362, 384, 391, 396, 466, 469, 482, 506, 516, 526, 589, 597, 601, 645, 659, 683, 794, 823, 826, 828, 837, 838, 866, 888, 889, 902, 911, 921], "ζ = 1/2*": [39, 56, 64, 66, 76, 78, 90, 101, 119, 121, 140, 146, 150, 167, 170, 181, 188, 209, 212, 232, 253, 274, 274, 286, 302, 304, 309, 320, 327, 341, 360, 362, 366, 373, 393, 405, 465, 472, 473, 507, 511, 543, 592, 597, 606, 642, 650, 681, 806, 807, 814, 827, 840, 845, 878, 881, 886, 888, 923, 929], "ζ = 1": [-45, 63, 72, 86, 91, 91, 102, 108, 116, 135, 144, 147, 149, 160, 177, 194, 205, 209, 224, 240, 244, 247, 254, 261, 296, 305, 307, 313, 342, 350, 361, 363, 381, 388, 393, 405, 444, 461, 479, 515, 525, 547, 591, 600, 613, 631, 653, 668, 795, 799, 819, 827, 849, 850, 873, 880, 882, 889, 927, 941]}, "(0, ζ, 0)": {"ζ = 0": [0, 0, 0, 31, 64, 81, 81, 96, 121, 131, 135, 141, 150, 152, 175, 175, 212, 216, 227, 241, 244, 248, 286, 289, 293, 303, 309, 329, 330, 348, 350, 355, 378, 391, 396, 396, 460, 482, 506, 510, 512, 526, 589, 597, 601, 645, 651, 659, 794, 794, 823, 837, 838, 838, 863, 888, 894, 909, 911, 936], "ζ = 1/2*": [-37, 45, 50, 69, 70, 92, 94, 104, 128, 130, 135, 137, 146, 162, 180, 189, 203, 204, 224, 242, 244, 248, 259, 277, 298, 314, 317, 321, 325, 346, 357, 365, 370, 392, 393, 404, 446, 471, 494, 513, 525, 531, 590, 600, 608, 638, 652, 664, 794, 796, 823, 832, 836, 846, 869, 884, 891, 896, 922, 939], "ζ = 1": [-45, 63, 72, 86, 91, 91, 102, 108, 116, 135, 144, 147, 149, 160, 177, 194, 205, 209, 224, 240, 244, 247, 254, 261, 296, 305, 307, 313, 342, 350, 361, 363, 381, 388, 393, 405, 444, 461, 479, 515, 525, 547, 591, 600, 613, 631, 653, 668, 795, 799, 819, 827, 849, 850, 873, 880, 882, 889, 927, 941]}, "(0, 0, ζ)": {"ζ = 0": [0, 0, 0, 32, 64, 81, 81, 96, 116, 121, 141, 146, 150, 154, 175, 181, 212, 216, 220, 242, 243, 244, 285, 293, 297, 303, 317, 329, 329, 330, 350, 361, 384, 385, 391, 396, 469, 475, 482, 506, 526, 528, 589, 597, 601, 645, 656, 659, 794, 796, 823, 826, 837, 838, 866, 888, 889, 911, 921, 944], "ζ = 1/4*": [23, 43, 47, 63, 86, 89, 96, 99, 125, 132, 148, 156, 162, 175, 198, 201, 207, 222, 224, 235, 247, 248, 275, 282, 283, 301, 305, 315, 324, 327, 355, 372, 382, 384, 401, 410, 455, 466, 471, 479, 514, 558, 561, 598, 623, 632, 655, 674, 795, 802, 812, 821, 844, 847, 875, 889, 893, 910, 919, 935], "ζ = 1/2": [50, 50, 69, 69, 90, 90, 106, 106, 130, 130, 160, 160, 184, 184, 202, 202, 228, 228, 237, 237, 265, 265, 279, 279, 291, 291, 301, 301, 310, 310, 350, 350, 390, 390, 411, 411, 443, 443, 466, 466, 532, 532, 589, 589, 619, 619, 674, 674, 800, 800, 812, 812, 851, 851, 886, 886, 912, 912, 915, 915]}}, "density_of_states": {"bin_width_cm-1": 50, "percent_of_modes": [2, 9, 7, 8, 8, 8, 7, 8, 3, 5, 4, 3, 4, 3, 0, 1, 8, 6, 4], "percent_imaginary": 0.3}, "mean_frequency_cm-1": null, "zero_point_energy_meV_per_atom": null, "vibrational_entropy_J_per_K_mol_atoms": null, "isochoric_heat_capacity_J_per_K_mol_atoms": null}, "ground_state": {"method": "r²SCAN", "program": "our DFT code", "energy_above_hull_meV_per_atom": 54, "magnetic_order": "none"}, "notes_on_the_results": {"notes": ["There are imaginary modes at 1 of the 6 wavevectors that were calculated. The lowest calculated mode is 45i cm⁻¹ at the zone-boundary point q = (1, 0, 0) ≡ (0, 1, 0). It has 45% of its kinetic energy on O, 25% on Ge and 25% on Ba, and moves the atoms mostly along a. O moves furthest. So the crystal would distort at 0 K, unless zero-point motion prevents it. Heat can make such a structure stable, which harmonic phonons can't show.", "The sums over the modes don't count as values, since they need every mode to be real. With every imaginary mode, which is 0.3% of all, taken as a real one of the same size, the sums over the zone give a mean frequency of 417 cm⁻¹, a zero-point energy of 77.5 meV per atom, and at 298 K an entropy of 19.1 and a heat capacity of 17.6 J/(K·mol of atoms). The lowest gap in the spectrum runs from 424 to 436 cm⁻¹."]}, "run_times": {"this_property": ["Our DFT code, r²SCAN single point, 35 runs (20 atoms, 40 k-points): 20 to 28 s each on 4 vCPUs (AMD EPYC), summing to 14 min.", "Our DFT code, r²SCAN single point, 107 runs (40 atoms, 20 k-points): 10 to 20 s each on 16 vCPUs (AMD EPYC), summing to 26 min.", "Our DFT code, r²SCAN DFPT permittivity and Born charges with their ground state (20 atoms, 36 k-points, further k-points of its own for the field's response): 18 s on 16 vCPUs (AMD EPYC).", "phonopy, phonon spectrum and thermal properties from given force constants (20 atoms): 18 s on 4 vCPUs (Intel Xeon).", "phonopy, phonon density of states from given force constants (20 atoms): 5 s on 4 vCPUs (Intel Xeon).", "phonopy, phonon dispersion from given force constants (20 atoms): 2 s on 4 vCPUs (Intel Xeon).", "Together these used 7.9 vCPU-hours."]}}